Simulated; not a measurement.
{"material": "amorphous SiO₂/largely crystalline HfO₂ with an oxide layer of 50% Ca and 50% Sm", "family": "dipole layers between amorphous silica and largely crystalline hafnia", "design": {"dopant": "Sm", "codopant": "Ca", "share": 50}, "added_cations_1e14_per_cm2": {"Ca": 3.63, "Sm": 3.63}, "method": "Learned potentials made this structure. NEP89 quenched the two films, and PET-MAD relaxed them, and then, with every mass set to 25 u, melted the middle of the stack at 5000 K, held it at 3200 K for 4.5 ps, cooled it to 1400 K in 9 ps and then to 100 K, and relaxed it. r²SCAN in our DFT code at 500 eV (PAW, Γ point, dipole correction) then relaxed it for up to 12 steps, towards 0.12 eV/Å. Atoms tagged 0 stayed where the potentials put them, and those tagged 2 moved as one body. The undoped stacks' and crystalline oxides' values were calculated beforehand in our DFT code, with the same PAW files. A threshold shift is the vacuum step of a blank, which is the same stack with a layer of HfO₂, less this stack's. The learned potential is poor for open 4f shells, so it melted Y in place of Sm, and only the DFT relaxation tells the two apart. There Sm is trivalent, with its 4f electrons held in the core, so their levels are left out of the gap.", "check_against_measurements": "This method missed its check: for six elements, differences between mean shifts were 0.32 V off, where 0.25 was allowed and predicting no change gives 0.44. That supports a large change's direction, and not its size. The other quantities are unchecked. No measured shift was compared for Ca. No measured shift was compared for Sm.", "limits": "There is no silicon channel, gate metal or fixed charge, and the layer was put at the interface by hand. The potentials have no explicit long-range electrostatics. PET-MAD's energies favour large dipoles more than r²SCAN's do, so it probably exaggerates differences between layers. The slab's free faces can set its gap. The melt's height is fixed by an assumed volume for each oxide, which the added thickness mostly repeats.", "note": "This is one small glass. Its step scatters from glass to glass by 0.6 to 1.2 V, depending on the layer, so only the mean of many is a prediction. A state's shares are as our DFT code divides it among the atoms, and another division would give other shares.", "caution": "Some of these results are doubtful; see the notes after them.", "zero_of_the_shifts": "The blank only adds HfO₂ to HfO₂, which should shift nothing, yet its vacuum step lies 0.26 ± 0.05 V from that of the stack with no layer, for an unknown cause. So the zero of these shifts is unsure by about that much, and those from the blank were mostly more negative than the measured ones.", "threshold_shift_of_all_cells_V": {"mean": -0.645, "standard_error": 0.078, "cells": 128, "mean_from_the_stack_with_no_layer": -0.38}, "r2SCAN": {"vacuum_step_hafnia_less_silica_eV": -0.076, "slab_gap_eV": 4.08, "highest_filled_state_shares": {"O": 0.95, "Si": 0.0, "Hf": 0.03, "Sm": 0.02, "Ca": 0.0}, "lowest_empty_state_shares": {"O": 0.64, "Si": 0.3, "Hf": 0.01, "Sm": 0.02, "Ca": 0.02}, "threshold_shift_V": -1.483, "largest_force_left_eV_per_angstrom": 0.096, "dopants": {"Ca": {"effective_coordination_number": 4.87, "oxygen_bond_angstrom": 2.364, "share_of_its_oxygens_on_Si": 0.75, "share_of_its_oxygens_on_Hf": 0.31}, "Sm": {"effective_coordination_number": 5.8, "oxygen_bond_angstrom": 2.359, "share_of_its_oxygens_on_Si": 0.39, "share_of_its_oxygens_on_Hf": 0.74}}, "Si_O_Si_bridges": 40, "oxygens_on_one_Si": 16, "O_O_bonds": 0}, "structure_from_the_learned_potentials": {"cell_angstrom": [10.5, 10.5, 29.0], "elements": "O O Si O O O O Si Si O O Si O O O Si O O Si Si Si O O Si O O O Si O O Si Si O O O O O Si Si O O O Si Si O O Si O O Si O O O O O O O O O Si O Si Si O O O O Si Si O O Si O Hf O Hf O Hf Hf O O Hf Hf O O O O Hf O O O O O O O Hf O Hf O Hf O Hf O O Hf O O Hf O O O Hf O Hf O O O O O Hf O O O Hf O O O O Hf Hf O Hf Hf Hf O O O Hf O O O O O Hf O O Sm O Sm O O Ca Ca O O O Sm O Sm O Ca Ca", "tags": "011101000101001110010010000011001100010010101110111010100001101011110111112211121121222211222112111112122111222222221111121112121221121222211222111111111111111111", "positions_angstrom": [[2.293, 9.936, 7.411], [7.68, 1.176, 10.449], [4.422, 0.186, 12.364], [2.738, 5.97, 10.711], [10.026, 10.475, 7.616], [8.345, 7.386, 12.792], [7.614, 9.796, 6.307], [3.198, 8.731, 6.817], [0.568, 2.601, 8.884], [4.513, 5.298, 13.194], [9.346, 1.275, 5.519], [0.368, 1.96, 15.414], [1.461, 1.271, 8.892], [9.196, 4.045, 5.651], [6.062, 3.268, 12.514], [6.956, 5.558, 9.775], [6.526, 8.407, 11.174], [6.15, 9.936, 8.463], [1.002, 10.329, 8.31], [7.528, 3.352, 13.287], [3.392, 6.002, 7.693], [3.493, 7.612, 7.969], [7.618, 4.799, 14.018], [0.441, 7.893, 6.016], [5.853, 1.203, 6.501], [0.282, 7.858, 7.658], [1.754, 5.787, 7.759], [6.083, 5.442, 6.958], [5.76, 5.508, 10.946], [6.393, 9.513, 15.912], [0.398, 6.431, 8.468], [9.341, 2.633, 6.44], [5.523, 10.4, 13.591], [3.83, 3.69, 11.143], [2.081, 8.043, 5.744], [0.166, 2.857, 7.342], [4.703, 9.292, 6.335], [2.954, 4.476, 9.994], [6.062, 10.117, 6.846], [10.09, 9.16, 5.435], [1.377, 2.056, 18.673], [6.029, 2.026, 8.962], [5.271, 9.242, 14.739], [9.2, 10.286, 6.211], [0.958, 9.354, 9.603], [1.59, 3.69, 9.622], [0.343, 9.164, 11.08], [9.614, 5.577, 7.873], [8.548, 3.123, 11.98], [5.062, 4.4, 11.979], [9.759, 2.564, 9.806], [6.267, 6.156, 8.401], [10.451, 0.578, 14.668], [4.55, 5.86, 6.492], [0.565, 10.418, 12.021], [10.116, 6.56, 5.504], [7.469, 5.895, 6.185], [5.995, 3.833, 6.962], [8.076, 2.392, 7.42], [6.244, 0.605, 9.723], [5.183, 0.457, 10.921], [9.087, 5.544, 6.296], [8.28, 2.744, 10.407], [3.85, 4.76, 8.663], [3.355, 1.259, 12.893], [3.713, 9.169, 15.262], [3.674, 9.231, 12.248], [1.262, 6.34, 11.451], [6.465, 2.39, 7.444], [7.515, 4.022, 9.727], [0.337, 6.31, 10.061], [8.031, 7.854, 11.287], [6.165, 3.078, 16.239], [8.193, 10.275, 19.188], [4.573, 0.377, 21.555], [8.065, 1.638, 23.134], [7.805, 2.024, 14.127], [9.924, 3.052, 18.424], [2.698, 3.09, 17.418], [6.311, 2.79, 23.563], [4.262, 1.92, 18.42], [6.096, 7.964, 17.472], [9.811, 4.224, 22.032], [9.901, 9.439, 19.924], [4.572, 5.626, 21.55], [9.818, 0.348, 23.508], [1.062, 0.382, 21.551], [4.567, 6.886, 23.131], [1.874, 1.803, 16.067], [6.776, 6.398, 16.324], [9.82, 8.039, 23.561], [8.068, 8.354, 21.748], [4.57, 8.353, 21.743], [8.002, 8.148, 18.253], [2.772, 4.442, 19.92], [4.566, 1.638, 23.134], [9.687, 2.305, 16.527], [4.406, 5.66, 19.41], [6.901, 1.201, 18.272], [4.616, 0.182, 19.358], [5.959, 6.882, 19.158], [1.062, 1.639, 23.133], [1.212, 9.454, 17.812], [1.062, 3.106, 21.742], [1.064, 6.889, 23.128], [2.809, 10.031, 19.934], [0.441, 3.209, 14.387], [7.726, 6.76, 14.568], [6.322, 0.348, 23.506], [4.565, 3.1, 21.739], [2.814, 5.597, 23.494], [9.818, 9.476, 22.035], [8.061, 5.632, 21.551], [2.813, 4.219, 22.029], [8.062, 3.105, 21.744], [1.056, 5.63, 21.548], [4.369, 6.933, 16.751], [1.053, 4.412, 17.706], [6.103, 4.357, 19.887], [9.988, 8.299, 17.236], [1.29, 7.424, 16.239], [2.815, 8.036, 23.56], [9.533, 1.384, 19.392], [2.865, 8.218, 17.111], [6.336, 9.724, 19.928], [6.316, 5.597, 23.507], [9.966, 4.478, 19.924], [6.315, 8.038, 23.565], [1.148, 5.674, 19.368], [6.321, 9.472, 22.037], [8.073, 0.381, 21.553], [0.943, 0.232, 19.379], [6.149, 3.096, 18.2], [6.314, 4.223, 22.034], [4.52, 9.283, 17.958], [9.813, 2.79, 23.561], [2.815, 0.347, 23.502], [8.067, 6.886, 23.135], [2.814, 2.788, 23.559], [2.738, 6.911, 18.887], [10.162, 6.813, 18.615], [1.067, 8.356, 21.737], [9.812, 5.598, 23.504], [2.818, 9.472, 22.034], [9.219, 8.908, 10.895], [1.157, 5.41, 12.728], [4.988, 5.029, 15.681], [1.116, 7.916, 11.842], [7.687, 1.1, 16.118], [5.785, 7.781, 14.073], [8.099, 6.551, 10.278], [0.852, 5.413, 15.226], [2.471, 3.317, 13.447], [8.992, 10.157, 17.271], [9.283, 7.317, 15.587], [2.964, 4.203, 15.609], [4.829, 7.459, 12.059], [8.08, 3.94, 18.178], [8.069, 5.934, 19.279], [4.471, 4.408, 17.811], [1.936, 10.066, 13.832], [9.29, 0.912, 12.766]]}, "structure_after_r2SCAN": {"cell_angstrom": [10.5, 10.5, 29.0], "elements": "O O Si O O O O Si Si O O Si O O O Si O O Si Si Si O O Si O O O Si O O Si Si O O O O O Si Si O O O Si Si O O Si O O Si O O O O O O O O O Si O Si Si O O O O Si Si O O Si O Hf O Hf O Hf Hf O O Hf Hf O O O O Hf O O O O O O O Hf O Hf O Hf O Hf O O Hf O O Hf O O O Hf O Hf O O O O O Hf O O O Hf O O O O Hf Hf O Hf Hf Hf O O O Hf O O O O O Hf O O Sm O Sm O O Ca Ca O O O Sm O Sm O Ca Ca", "tags": "011101000101001110010010000011001100010010101110111010100001101011110111112211121121222211222112111112122111222222221111121112121221121222211222111111111111111111", "positions_angstrom": [[2.293, 9.936, 7.411], [7.704, 1.176, 10.386], [4.38, 0.139, 12.298], [2.712, 5.938, 10.692], [10.026, 10.475, 7.616], [8.262, 7.409, 12.766], [7.614, 9.796, 6.307], [3.198, 8.731, 6.817], [0.568, 2.601, 8.884], [4.378, 5.151, 13.031], [9.346, 1.275, 5.519], [0.339, 1.719, 15.227], [1.461, 1.271, 8.892], [9.196, 4.045, 5.651], [5.962, 3.114, 12.408], [6.975, 5.499, 9.734], [6.508, 8.352, 11.021], [6.15, 9.936, 8.463], [1.002, 10.329, 8.31], [7.426, 3.314, 13.14], [3.392, 6.002, 7.693], [3.493, 7.612, 7.969], [7.408, 4.746, 13.903], [0.441, 7.893, 6.016], [5.853, 1.203, 6.501], [0.282, 7.858, 7.658], [1.754, 5.787, 7.759], [6.083, 5.442, 6.958], [5.76, 5.334, 10.855], [6.323, 9.271, 15.743], [0.398, 6.431, 8.468], [9.341, 2.633, 6.44], [5.462, 10.256, 13.515], [3.765, 3.568, 11.023], [2.081, 8.043, 5.744], [0.166, 2.857, 7.342], [4.703, 9.292, 6.335], [2.916, 4.453, 9.958], [6.062, 10.117, 6.846], [10.09, 9.16, 5.435], [1.237, 1.932, 18.426], [6.029, 2.026, 8.962], [5.171, 9.048, 14.6], [9.2, 10.286, 6.211], [0.987, 9.313, 9.564], [1.54, 3.724, 9.575], [0.319, 9.115, 11.022], [9.614, 5.577, 7.873], [8.448, 3.31, 11.824], [4.996, 4.26, 11.86], [9.78, 2.523, 9.829], [6.267, 6.156, 8.401], [10.412, 0.31, 14.561], [4.55, 5.86, 6.492], [0.579, 10.385, 11.909], [10.116, 6.56, 5.504], [7.469, 5.895, 6.185], [5.995, 3.833, 6.962], [8.076, 2.392, 7.42], [6.26, 0.599, 9.717], [5.194, 0.445, 10.895], [9.087, 5.544, 6.296], [8.258, 2.752, 10.302], [3.85, 4.76, 8.663], [3.329, 1.202, 12.846], [3.622, 8.976, 15.089], [3.591, 9.223, 12.088], [1.22, 6.3, 11.434], [6.465, 2.39, 7.444], [7.557, 3.997, 9.512], [0.318, 6.289, 10.046], [8.009, 7.818, 11.237], [6.01, 2.905, 15.947], [8.045, 10.14, 18.955], [4.416, 0.194, 21.267], [7.908, 1.456, 22.846], [7.849, 1.974, 13.865], [9.791, 2.894, 18.152], [2.573, 3.006, 17.237], [6.154, 2.607, 23.275], [4.109, 1.8, 18.176], [5.952, 7.894, 17.414], [9.655, 4.042, 21.743], [9.773, 9.291, 19.64], [4.416, 5.444, 21.261], [9.662, 0.165, 23.22], [0.905, 0.199, 21.262], [4.41, 6.703, 22.843], [1.843, 1.673, 15.859], [6.704, 6.316, 16.275], [9.664, 7.857, 23.273], [7.912, 8.172, 21.46], [4.413, 8.171, 21.454], [7.894, 8.073, 18.055], [2.632, 4.274, 19.596], [4.409, 1.456, 22.846], [9.647, 2.177, 16.256], [4.268, 5.529, 19.119], [6.714, 1.028, 18.04], [4.47, 0.08, 19.112], [5.803, 6.792, 19.07], [0.906, 1.456, 22.844], [1.096, 9.332, 17.578], [0.905, 2.923, 21.453], [0.908, 6.707, 22.84], [2.666, 9.884, 19.652], [0.361, 2.813, 14.004], [7.617, 6.677, 14.495], [6.165, 0.166, 23.217], [4.408, 2.918, 21.451], [2.658, 5.414, 23.205], [9.661, 9.294, 21.746], [7.904, 5.449, 21.262], [2.657, 4.037, 21.74], [7.906, 2.922, 21.455], [0.9, 5.447, 21.26], [4.272, 6.783, 16.742], [0.883, 4.299, 17.44], [5.961, 4.195, 19.587], [9.886, 8.215, 17.031], [1.227, 7.372, 15.942], [2.659, 7.854, 23.271], [9.391, 1.249, 19.144], [2.729, 8.082, 16.978], [6.168, 9.533, 19.622], [6.159, 5.414, 23.219], [9.809, 4.32, 19.64], [6.159, 7.856, 23.276], [0.991, 5.524, 19.125], [6.164, 9.289, 21.748], [7.916, 0.198, 21.264], [0.8, 0.114, 19.135], [6.003, 2.928, 17.912], [6.157, 4.041, 21.745], [4.359, 9.232, 17.683], [9.656, 2.608, 23.273], [2.659, 0.165, 23.213], [7.91, 6.704, 22.847], [2.658, 2.606, 23.271], [2.563, 6.791, 18.706], [10.072, 6.698, 18.353], [0.911, 8.174, 21.449], [9.655, 5.415, 23.215], [2.662, 9.29, 21.746], [9.232, 8.796, 10.777], [1.086, 5.324, 12.662], [4.898, 4.959, 15.421], [1.098, 7.875, 11.824], [7.541, 0.907, 15.802], [5.636, 7.581, 13.936], [8.105, 6.452, 10.31], [0.724, 5.357, 15.106], [2.44, 3.22, 13.352], [8.892, 10.043, 17.042], [9.228, 7.09, 15.456], [2.774, 4.141, 15.426], [4.709, 7.383, 11.845], [7.942, 3.723, 17.842], [7.921, 5.766, 18.964], [4.349, 4.25, 17.551], [1.883, 9.867, 13.727], [9.687, 1.356, 12.639]]}, "notes_on_the_results": {"known_limit": "Where our DFT code holds a lanthanide's 4f shell in the core, it uses pslibrary's PAW files with an added f projector. That projector was set by agreement with VASP, so a repeat in VASP isn't wholly independent. "}, "run_times": ["melt and quench of 2 cells with the learned potential PET-MAD, 64 runs (162 atoms): 2,143 to 5,808 s each on 4 vCPUs (AMD EPYC, Intel Xeon).", "r²SCAN relaxation in our DFT code, 128 runs (162 atoms): 126 to 911 s each on 16 vCPUs (AMD EPYC, Intel Xeon).", "HSE06 single point in our DFT code, 4 runs (162 atoms): 661 to 1,191 s each on 16 vCPUs (AMD EPYC, Intel Xeon)."]}